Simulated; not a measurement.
{"formula": "SrAgAlSn2", "space_group": "I-4m2", "property": "Bader charges", "method": {"name": "r²SCAN, with Bader's analysis of the density", "program": "our DFT code", "known_error": "In our tests on over 100 crystals, our DFT code's and VASP's mean charges of an element differed by 0.01 e in the median, and by about 0.3 e at most, in perchlorates, where our DFT code's match a calculation with all the electrons."}, "notes": ["A Bader charge is not an oxidation state: in a salt it's usually smaller, and in an alloy it also counts how the atoms share the space.", "Our own script averages the atoms' charges, and gives any maximum of the density on a bond between two like atoms of a non-metal or metalloid to those atoms.", "Electrons between the atoms, as in an electride, count as an atom's unless the density has a maximum there.", "The values leave out spin–orbit coupling."], "values": {"mean_charges_e": {"Sr": 1.42, "Ag": -0.45, "Al": 0.93, "Sn": -0.95}, "mean_basin_volumes_Å3": {"Sr": 21.3, "Ag": 24.4, "Al": 16.2, "Sn": 33.9}}, "structure": {"cell": {"a": 4.712, "c": 11.679}, "sites": [["Sr", "2a", 0, 0, 0], ["Ag", "2c", 0, 0.5, 0.25], ["Al", "2d", 0, 0.5, 0.75], ["Sn", "4e", 0, 0, 0.3785]], "relaxed_in": "r²SCAN", "starting_structure": "a calculated one from the Alexandria database"}, "ground_state": {"method": "r²SCAN", "program": "our DFT code", "energy_above_hull_meV_per_atom": 68, "magnetic_order": "none"}, "run_times": {"this_property": ["Our DFT code, r²SCAN single point with Bader charges (5 atoms, 864 k-points): 22 s on 4 vCPUs (AMD EPYC)."]}}